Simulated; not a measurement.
{"conductor": "Mo (bcc)", "boundary": "Σ3 (110) twist boundary", "disorientation_deg": 60.0, "guest": "Ag", "series": ["The resistance that guests add to the Σ3 (110) twist boundary of Mo (bcc)", "The resistance that Ag adds to conductors' grain boundaries"], "method": "Landauer transmission at zero bias between two semi-infinite perfect crystals, from plane-wave PAW DFT in our DFT code, in r²SCAN, PBEsol and LAK (the meta-GGA of Lebeda, Aschebrock and Kümmel), all on one structure. The junction's potential comes from a slab of 69 atoms, with about 15 Å or more of each crystal, k-points that span 38 Å or more, a Gaussian smearing of 0.1 eV and no search for lower electronic states. Each crystal's potential comes from a bulk run of its own. The plane waves fade out smoothly around 450 eV in r²SCAN, 330 eV in PBEsol and 570 eV in LAK. The conductance per area, G, is averaged over the electrons' energies at 300 K, with the atoms at rest, and is summed over 1,637 inequivalent k-points in r²SCAN, which the program refined. With G₁ and G₂ the perfect crystals' ballistic conductances, the specific resistance is 1/G − (1/G₁ + 1/G₂)/2, a formula that takes the arriving electrons' directions to be randomised. 1 fΩ m² is 10⁻¹⁵ Ω m². Those sizes and methods are of the cell with 4.75 guests per nm². The clean boundary has the same cutoffs, in its own repeat.", "structure_found_by": "The clean boundary is flat, ordered and at 0 K. 2,604 trials on interatomic potentials, ranked by the learned potential PET-MAD, proposed its forms. r²SCAN relaxed the best in a periodic bicrystal, whose boundaries are about 15 Å apart, and this is the lowest that ended soundly, or the simplest that ties with it. It was then set between two perfect crystals at r²SCAN's lattice, which were held at the offset of that bicrystal's grains, and r²SCAN relaxed the 20 Å between them again, in a slab with about 7 Å or more of each. At 1.19 guests per nm², a learned potential proposed the guest's sites, r²SCAN relaxed 7 of them, and the lowest sound one was taken. Each denser cell starts from that site in a smaller repeat, with no new search, so it needn't be the lowest form at its coverage, and whether it would form wasn't calculated. Every cell was relaxed as a bicrystal with guests at one of its two boundaries, whose grains could part and slide, and then between perfect crystals as the clean one was. The guests are an ordered array, and not a random one. The dilute guest had no moment over 0.1 μB, so no cell has spin.", "tests": "On 15 ordered grain boundaries in 11 conductors, 25 Å of each crystal in the slab changed the resistance by at most 0.5%. Relaxing a region about 10 Å thicker around each of those boundaries changed its resistance by at most 2%. As a second code, SIESTA with TBtrans repeated 200 of our smaller ordered boundaries in PBEsol, on the same structures and by the same formula. Of those, 95 had a guest, and 183 were drawn at random. It gave no result on 2 more. Our DFT code's whole resistance differed from SIESTA's by a median 1.3%, and by at most 20%. In seven null tests, in which the guest was the host's own atom in a shaken supercell, the resistance came within 1.5% of the clean boundary's, and our margin for a real change is twice that. Without the refined run, what the guests add in the main method moved by a median 0.2% of the clean boundary's resistance, and by at most 3%, in 51 cells of 19 cases. A null test at copper's coherent twin was then 3.6% off, so without that run the margin is 7% at a boundary that reflects under a tenth.", "lab_check": "We found no usable measurement of what a known amount of an impurity adds to a boundary's resistance. On elemental metals' clean boundaries this method missed its lab check, as in earlier studies, since real polycrystals resisted up to several times as much.", "the_dilute_site": {"about": "In r²SCAN, PBEsol and RPBE, on r²SCAN's structures, scaled to each method's lattice, at a fixed length and at 0 K. A negative energy favours the boundary over the guest's lowest site in the bulk. In 20 tests, twice the area moved such an energy by about 0.04 eV on average (3 to 6% of the mean size), and by 0.2 eV at most. The lab check above isn't of these energies.", "sort": "in place of Mo", "distance_from_the_boundary's_plane_A": 1.19, "segregation_energy_eV": {"r²SCAN": -0.33, "PBEsol": -0.3, "RPBE": -0.29}}, "by_coverage": [{"guests_per_nm2": 1.19, "guests'_spacing_along_their_rows_and_between_those_A": [9.5, 8.9], "doubts": ["Some of these results are doubtful; see the notes after them."], "results": {"r²SCAN": {"specific_resistance_fOhm_m2": 0.849, "conductance_per_fOhm_m2": 0.5836, "perfect_crystal's_ballistic_conductance_per_fOhm_m2": 1.16, "percent_of_channels_reflected": 49.6, "percent_that_must_reflect_for_want_of_a_channel_at_the_same_wavevector_of_this_cell": 7.0, "program's_estimate_of_the_k_sum's_error_in_the_conductance_percent": 0.7}, "PBEsol": {"specific_resistance_fOhm_m2": 0.819, "conductance_per_fOhm_m2": 0.6044, "perfect_crystal's_ballistic_conductance_per_fOhm_m2": 1.2, "percent_of_channels_reflected": 49.5, "percent_that_must_reflect_for_want_of_a_channel_at_the_same_wavevector_of_this_cell": 6.0, "program's_estimate_of_the_k_sum's_error_in_the_conductance_percent": 0.7}, "LAK": {"specific_resistance_fOhm_m2": 0.886, "conductance_per_fOhm_m2": 0.5601, "perfect_crystal's_ballistic_conductance_per_fOhm_m2": 1.11, "percent_of_channels_reflected": 49.6, "percent_that_must_reflect_for_want_of_a_channel_at_the_same_wavevector_of_this_cell": 7.0, "program's_estimate_of_the_k_sum's_error_in_the_conductance_percent": 0.7}}, "clean_boundary's_specific_resistance_fOhm_m2": {"r²SCAN": 0.76, "PBEsol": 0.741, "LAK": 0.792}, "added_resistance_fOhm_m2": {"r²SCAN": 0.089, "PBEsol": 0.078, "LAK": 0.094}, "added_as_percent_of_the_clean": {"r²SCAN": 12, "PBEsol": 11, "LAK": 12}, "agreement": "All 3 methods with a value have it raise the resistance, by 11% to 12%.", "in_r²SCAN": {"guest's_neighbours_within_1.25_times_its_shortest_bonds_A": {"Mo": [2.71, 2.74, 2.77, 2.77, 2.79, 2.8, 2.85, 2.88, 3.03, 3.07, 3.1, 3.12, 3.15]}, "widening_over_the_clean_boundary_A": 0.0, "grains'_slide_from_the_start_A": 0.15, "largest_change_in_a_distance_under_3.5_A_from_the_start_A": 0.07, "guest's_Bader_charge_e": -0.63}, "notes_on_the_results": {"doubts": ["In r²SCAN and PBEsol and LAK this cell or the clean one lacks the second, refined self-consistent run, so their difference is less sure."]}}, {"guests_per_nm2": 2.37, "guests'_spacing_along_their_rows_and_between_those_A": [5.5, 7.7], "doubts": ["Some of these results are doubtful; see the notes after them."], "results": {"r²SCAN": {"specific_resistance_fOhm_m2": 0.909, "conductance_per_fOhm_m2": 0.5638, "perfect_crystal's_ballistic_conductance_per_fOhm_m2": 1.16, "percent_of_channels_reflected": 51.3, "percent_that_must_reflect_for_want_of_a_channel_at_the_same_wavevector_of_this_cell": 8.0, "program's_estimate_of_the_k_sum's_error_in_the_conductance_percent": 0.7}, "PBEsol": {"specific_resistance_fOhm_m2": 0.878, "conductance_per_fOhm_m2": 0.5835, "perfect_crystal's_ballistic_conductance_per_fOhm_m2": 1.2, "percent_of_channels_reflected": 51.2, "percent_that_must_reflect_for_want_of_a_channel_at_the_same_wavevector_of_this_cell": 8.0, "program's_estimate_of_the_k_sum's_error_in_the_conductance_percent": 0.8}, "LAK": {"specific_resistance_fOhm_m2": 0.951, "conductance_per_fOhm_m2": 0.5404, "perfect_crystal's_ballistic_conductance_per_fOhm_m2": 1.11, "percent_of_channels_reflected": 51.4, "percent_that_must_reflect_for_want_of_a_channel_at_the_same_wavevector_of_this_cell": 9.0, "program's_estimate_of_the_k_sum's_error_in_the_conductance_percent": 0.8}}, "clean_boundary's_specific_resistance_fOhm_m2": {"r²SCAN": 0.76, "PBEsol": 0.741, "LAK": 0.792}, "added_resistance_fOhm_m2": {"r²SCAN": 0.149, "PBEsol": 0.137, "LAK": 0.159}, "added_as_percent_of_the_clean": {"r²SCAN": 20, "PBEsol": 19, "LAK": 20}, "agreement": "All 3 methods with a value have it raise the resistance, by 19% to 20%.", "in_r²SCAN": {"guest's_neighbours_within_1.25_times_its_shortest_bonds_A": {"Mo": [2.72, 2.72, 2.73, 2.74, 2.76, 2.79, 2.86, 2.87, 3.02, 3.06, 3.09, 3.1, 3.14]}, "widening_over_the_clean_boundary_A": 0.0, "grains'_slide_from_the_start_A": 0.18, "largest_change_in_a_distance_under_3.5_A_from_the_start_A": 0.09, "guest's_Bader_charge_e": -0.65}, "notes_on_the_results": {"doubts": ["In r²SCAN and PBEsol and LAK this cell or the clean one lacks the second, refined self-consistent run, so their difference is less sure."]}}, {"guests_per_nm2": 4.75, "guests'_spacing_along_their_rows_and_between_those_A": [2.7, 7.7], "doubts": ["Some of these results are doubtful; see the notes after them."], "results": {"r²SCAN": {"specific_resistance_fOhm_m2": 1.04, "conductance_per_fOhm_m2": 0.5239, "perfect_crystal's_ballistic_conductance_per_fOhm_m2": 1.16, "percent_of_channels_reflected": 54.7, "percent_that_must_reflect_for_want_of_a_channel_at_the_same_wavevector_of_this_cell": 11.0, "program's_estimate_of_the_k_sum's_error_in_the_conductance_percent": 0.7}, "PBEsol": {"specific_resistance_fOhm_m2": 0.994, "conductance_per_fOhm_m2": 0.5467, "perfect_crystal's_ballistic_conductance_per_fOhm_m2": 1.2, "percent_of_channels_reflected": 54.4, "percent_that_must_reflect_for_want_of_a_channel_at_the_same_wavevector_of_this_cell": 11.0, "program's_estimate_of_the_k_sum's_error_in_the_conductance_percent": 0.7}, "LAK": {"specific_resistance_fOhm_m2": 1.11, "conductance_per_fOhm_m2": 0.4986, "perfect_crystal's_ballistic_conductance_per_fOhm_m2": 1.11, "percent_of_channels_reflected": 55.2, "percent_that_must_reflect_for_want_of_a_channel_at_the_same_wavevector_of_this_cell": 11.0, "program's_estimate_of_the_k_sum's_error_in_the_conductance_percent": 0.7}}, "clean_boundary's_specific_resistance_fOhm_m2": {"r²SCAN": 0.76, "PBEsol": 0.741, "LAK": 0.792}, "added_resistance_fOhm_m2": {"r²SCAN": 0.285, "PBEsol": 0.253, "LAK": 0.314}, "added_as_percent_of_the_clean": {"r²SCAN": 37, "PBEsol": 34, "LAK": 40}, "agreement": "All 3 methods with a value have it raise the resistance, by 34% to 40%.", "in_r²SCAN": {"guest's_neighbours_within_1.25_times_its_shortest_bonds_A": {"Mo": [2.72, 2.72, 2.75, 2.84, 2.85, 2.94, 2.96, 3.0, 3.08, 3.29, 3.33], "Ag": [2.73, 2.73]}, "widening_over_the_clean_boundary_A": 0.04, "grains'_slide_from_the_start_A": 0.24, "largest_change_in_a_distance_under_3.5_A_from_the_start_A": 0.15, "guest's_Bader_charge_e": -0.49}, "notes_on_the_results": {"doubts": ["In r²SCAN and PBEsol and LAK this cell or the clean one lacks the second, refined self-consistent run, so their difference is less sure."]}}], "the_boundary": {"about": "In r²SCAN, for the clean boundary in the periodic bicrystal. A bond joins atoms within 3.8 Å. An atom is disturbed if its neighbours lie, as a root mean square, over a tenth of the shortest bond from their places in either grain.", "lattice_constants_A": [3.151, 3.151, 3.151], "energy_J_m2": 0.673, "excess_volume_A3_per_A2": 0.07, "repeat's_area_A2": 21.1, "the_boundary's_plane_is": "no mirror or glide plane", "disturbed_atoms_per_nm2": 28.5, "net_bonds_missing_per_nm2": 0.0, "shortest_distances_A": {"bicrystal": {"Mo–Mo": 2.7}, "bulk": {"Mo–Mo": 2.73}}}, "structure_at_4.75_guests_per_nm2": {"guest's_place_among_the_atoms_between_counted_from_0": 16, "repeat_in_the_plane_A": [[7.7178, 0.0, 0.0], [0.0, 2.7287, 0.0]], "lower_crystal": {"fills_the_heights_below_A": 3.389, "vectors_A": [[0.0, -2.7287, 0.0], [2.5726, 0.9096, 0.0], [-1.2863, 0.9096, 2.2279]], "atoms_A": [["Mo", 5.134, 0.452, 6.731]]}, "atoms_between_A": [["Mo", 6.42, 2.27, 4.505], ["Mo", 1.275, 0.451, 4.504], ["Mo", 3.846, 1.359, 4.504], ["Mo", 5.129, 0.449, 6.732], ["Mo", 7.702, 1.363, 6.731], ["Mo", 2.558, 2.271, 6.733], ["Mo", 1.272, 0.446, 8.955], ["Mo", 6.414, 2.271, 8.957], ["Mo", 3.844, 1.36, 8.967], ["Mo", 7.698, 1.365, 11.171], ["Mo", 2.556, 2.261, 11.186], ["Mo", 5.128, 0.445, 11.188], ["Mo", 1.266, 0.409, 13.376], ["Mo", 6.449, 2.284, 13.385], ["Mo", 3.871, 1.318, 13.437], ["Mo", -0.004, 1.175, 15.698], ["Ag", 2.583, 2.696, 15.713], ["Mo", 5.199, 1.958, 15.755], ["Mo", 6.434, 0.15, 17.983], ["Mo", 3.868, 1.077, 17.994], ["Mo", 1.255, 1.977, 18.008], ["Mo", 5.141, 1.976, 20.204], ["Mo", 2.565, 0.153, 20.21], ["Mo", 7.703, 1.059, 20.209], ["Mo", 6.419, 0.15, 22.437], ["Mo", 1.274, 1.973, 22.436], ["Mo", 3.847, 1.056, 22.432]], "upper_crystal": {"fills_the_heights_above_A": 23.549, "vectors_A": [[2.5726, -0.9096, 0.0], [0.0, 2.7287, 0.0], [-1.2863, -0.9096, 2.2279]], "atoms_A": [["Mo", -0.012, 1.06, 20.207]]}}, "run_times": ["r²SCAN relaxation between two leads, in our DFT code, 2 runs (45 atoms): 91 to 216 s each on 16 vCPUs (AMD EPYC, Intel Xeon).", "r²SCAN relaxation of a bicrystal and its third vector, in our DFT code, 4 runs (78 to 156 atoms): 87 to 286 s each on 32 vCPUs (AMD EPYC, AMD EPYC 9755, Intel Xeon).", "r²SCAN relaxation between two leads, in our DFT code, 2 runs (90 to 180 atoms): 198 to 451 s each on 32 vCPUs (AMD EPYC, Intel Xeon).", "r²SCAN transmission in our DFT code, in which at least one calculation stopped for want of memory (276 atoms): 749 s on 32 vCPUs (AMD EPYC).", "r²SCAN transmission in our DFT code (276 atoms): 588 s on one H100.", "PBEsol transmission in our DFT code, 2 runs (138 to 276 atoms): 3,531 to 10,943 s each on 32 vCPUs (Intel Xeon).", "LAK transmission in our DFT code, in which at least one calculation stopped for want of memory: 201 s on 32 vCPUs (AMD EPYC).", "LAK transmission in our DFT code (276 atoms): 782 s on one H100.", "r²SCAN transmission in our DFT code, 2 runs (69 atoms): 2,559 to 3,866 s each on 16 vCPUs (Intel Xeon, Intel Xeon 6975P-C).", "PBEsol transmission in our DFT code, 2 runs (69 atoms): 1,278 to 5,835 s each on 16 vCPUs (AMD EPYC, Intel Xeon).", "LAK transmission in our DFT code, 2 runs (69 atoms): 3,972 to 4,520 s each on 16 vCPUs (AMD EPYC 9755, Intel Xeon).", "r²SCAN transmission in our DFT code (138 atoms): 2,689 s on 32 vCPUs (AMD EPYC).", "LAK transmission in our DFT code (138 atoms): 5,885 s on 32 vCPUs (Intel Xeon).", "r²SCAN relaxation of a bicrystal and its third vector, in our DFT code, 2 runs (39 atoms): 41 to 383 s each on 16 vCPUs (Intel Xeon)."]}